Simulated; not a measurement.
{"property": "adsorption energy beyond DFT", "adsorbate": "EtSH", "adsorbate_name": "ethanethiol", "adsorbate_formula": "C2H6S", "surface": "dried amorphous SiO₂, with strained, exposed Si and 1.4 free OH per nm²", "series": ["Adsorption of H2S and the thiols, RSH, on dried amorphous SiO₂, with strained, exposed Si and 1.4 free OH per nm², changing the group R", "Adsorption of ethyl compounds, EtX, on dried amorphous SiO₂, with strained, exposed Si and 1.4 free OH per nm², changing the head group X", "Adsorption of EtSH on amorphous SiO₂, changing how the surface is ended"], "definition": "The energy of the slab with one adsorbate, less those of the relaxed clean slab and the free adsorbate, so that a negative one means binding. It has no zero-point, thermal or spin–orbit term.", "slab": "The slab was cut from a glass that the learned potential PET-MAD-S 1.6 quenched from the melt, and that r²SCAN+rVV10 relaxed to zero stress. Its lower part is held, and the cut bonds there are capped with H or OH. That potential chose which silanols to condense, and annealed the top, and r²SCAN+rVV10 then chose among several forms. Its cell has 58 O, 29 Si and 8 H, and one adsorbate on one side, which is 0.69 per nm².", "structures": "A value beyond DFT is from single points on r²SCAN+rVV10's lattice and structures, and not at its own minimum. The structure with the adsorbate is the lowest found in which it stays whole, from poses that learned potentials proposed. Its S is bonded to 1 Si of the surface.", "methods": {"RPA": "Exact exchange and the RPA's correlation on PBEsol's orbitals, with PAW, cutoffs of 570 eV for the orbitals and 200 eV for the response, and the DFT code's own corrections for that cutoff and for the mesh. It takes the whole slab, without spin, in a cell 22 Å high, with the Γ point, and the free adsorbate in a box. rSE adds renormalised single excitations.", "CCSD(T)-corrected": "The slab's value in RPA+rSE, plus CCSD(T)'s less RPA+rSE's on the slab's atoms that lie round the adsorbate, which are cut alike from the clean slab. With H on their 15 cut bonds they make a cluster of 2 separate pieces, H14O12Si8 and H2O. CCSD(T) is MP2, extrapolated from triple- and quadruple-zeta sets with half of the counterpoise correction, plus its difference from MP2 in the smaller set, with frozen cores, frozen natural orbitals and a tolerance of 1 meV. The sets are correlation-consistent, with diffuse functions on O and S. The cluster's RPA is extrapolated like its MP2, and its functionals take the larger set.", "the functionals": "Plane-wave PAW DFT, with a dipole correction and Gaussian smearing of 0.01 eV, extrapolated to none. r²SCAN+rVV10 relaxed the slabs at a cutoff of 570 eV with the Γ point. rev-vdW-DF2, RPBE-D3, HSE06-D3 and ωB97M-V are self-consistent single points on those structures, at 510 eV (570 for ωB97M-V). D3 is the dftd3 library's, with zero damping for RPBE and Becke–Johnson damping for HSE06. The free adsorbate is in a box, at Γ, relaxed from a conformer that the learned potential OrbMol chose. The DFT code's cutoffs are the middle of a smooth edge, and its single points have its search for lower electronic states. The slab's runs have no spin, and that with the adsorbate was tested for a magnetic state."}, "known_errors": {"beyond DFT": "Against 14 measured energies of small molecules on hydroxylated silica, CCSD(T)-corrected erred by 0.43 eV (79%) on average, nearly all by binding too strongly, which missed our marks; r²SCAN+rVV10 erred by 0.51 eV (95%) in the same cases. All but one set a powder against the best site of one patch of glass, which is a hollow or a strained Si. In tests of convergence alone, a finer mesh or a higher response cutoff moved the RPA by 0.01 eV (1%) on average. A larger cluster moved the corrected value by 0.01 eV (1%). It also keeps the difference between RPA+rSE in plane waves and in Gaussians, which was 0.02 eV (2%) on average and 0.09 eV at most.", "the functionals": "Against 14 measured energies of small molecules on hydroxylated silica, r²SCAN+rVV10 failed our check. It missed them by 0.51 eV on average (95% of their mean), mostly binding too strongly, and changes between like cases by 0.30 eV (326%). The other methods' errors in the energies were 83% in rev-vdW-DF2, 78% in RPBE-D3, 101% in HSE06-D3 and 93% in ωB97M-V. All but one of those cases set a powder against the best site of a small patch of glass, which has deep hollows and strained Si. They leave out additions across a Si–O bond, by a rule made after the first results. On quartz, the one crystal, r²SCAN+rVV10's error was 5%. In 76 adsorptions of molecules on silicon and, less often, its oxide and nitride, mostly weak ones, the mean differences from our values corrected to CCSD(T) were 8% (0.05 eV) for r²SCAN+rVV10, 10% for rev-vdW-DF2, 12% for ωB97M-V, 15% for RPBE-D3 and 17% for HSE06-D3. In 70 random cases, two searches that were at least as thorough as this one differed by over 0.05 eV in five (by up to 1.2 eV, or about 50%), and in a sixth only one of them found a minimum with the molecule whole. So a lower structure is missed in a few per cent or more. In 25 cases, 1.3 to 2 times the area moved the energy by 0.02 eV on average (1%), and 0.19 at most. In 27 cases on nine crystalline faces, a slab half as thick again moved it by 0.01 eV on average (1%) and 0.08 at most, but on rutile TiO₂(110) the thickness moved it by up to 0.3 eV (12%). "}, "notes": ["This is one patch of 1.5 nm² of one glass, whose sites differ from each other and from other patches'. It has strained small rings, and hollows about 5 Å deep. Its two silanols are a vicinal pair, with no hydrogen bond. One top Si is strongly flattened, and may be unusually reactive.", "The energies here count from a higher, metastable form.", "In r²SCAN+rVV10 the search also met a lower product of a reaction, so the whole adsorbate is at best metastable."], "by_how_much_each_binds_more_than_that_CCSD(T)_value_percent": {"RPA+rSE": 12, "RPA": -9, "r²SCAN+rVV10": 16, "rev-vdW-DF2": 8, "RPBE-D3": 6, "HSE06-D3": 20, "ωB97M-V": 9}, "parts_of_RPA+rSE_eV": {"without_correlation": 0.29, "RPA_correlation": -1.09, "single_excitations": -0.19}, "the_cluster": {"adsorption_energy_on_it_alone_eV": {"r²SCAN+rVV10": -0.44, "ωB97M-V": -0.37, "Hartree–Fock": 0.55, "MP2": -0.38, "RPA": -0.22, "RPA+rSE": -0.43, "CCSD(T)": -0.32}, "the_slab's_CCSD(T)_value_with_r²SCAN+rVV10_in_place_of_RPA+rSE_eV": -0.9, "whole_counterpoise_correction_of_extrapolated_MP2_eV": 0.017, "largest_T1_diagnostic": 0.013, "structure": {"about": "In Å, with z along the outward normal. The cluster's last 15 H are its caps.", "adsorbate": ["C 0.00 0.00 0.00", "C -0.82 -1.09 0.66", "S -2.60 -0.72 0.75", "H 1.04 -0.33 -0.08", "H -0.37 0.23 -1.00", "H -0.01 0.91 0.60", "H -0.80 -2.03 0.10", "H -0.51 -1.30 1.68", "H -2.52 0.58 1.10"], "cluster": ["O -1.01 2.18 -3.93", "Si 0.59 2.38 -4.04", "Si -2.35 1.30 -3.80", "Si 1.26 -0.64 -3.65", "O 1.33 1.00 -3.55", "O -0.26 -1.08 -3.34", "O 0.99 3.69 -3.13", "Si -1.29 -2.27 -2.91", "O 2.24 -1.33 -2.54", "O -0.33 -3.45 -2.32", "O -2.45 0.57 -2.38", "O -2.44 -1.79 -1.85", "Si 3.02 -2.53 -1.78", "Si -3.42 -0.43 -1.43", "O 1.87 -3.41 -0.93", "Si -5.46 1.83 -1.19", "Si 0.61 -4.41 -1.42", "O -4.12 1.02 -0.80", "O -4.93 -1.25 -1.34", "O -5.19 3.35 -0.59", "O -0.67 4.33 0.03", "H -1.04 3.45 0.01", "H 0.95 2.67 -5.45", "H -2.40 0.23 -4.84", "H -3.51 2.19 -4.09", "H 1.68 -1.09 -5.00", "H 0.66 4.59 -3.08", "H -1.95 -2.83 -4.12", "H 3.64 -3.51 -2.71", "H 4.12 -1.89 -1.01", "H -5.79 2.16 -2.60", "H -6.52 0.81 -0.96", "H -0.40 -5.09 -0.57", "H 1.29 -5.58 -2.03", "H -5.86 -1.03 -1.44", "H -4.85 4.20 -0.87", "H -1.12 4.98 -0.51"]}}, "run_times": ["r²SCAN+rVV10 and ωB97M-V on capped clusters or the free adsorbate, in a quadruple-zeta basis, in the DFT code (46 atoms): 9 s on one H200.", "r²SCAN+rVV10 and ωB97M-V on capped clusters or the free adsorbate, in a quadruple-zeta basis, in the DFT code (9 atoms): 4 s on 16 vCPUs (AMD EPYC).", "MP2 on capped clusters or the adsorbate, in triple- and quadruple-zeta bases, in the DFT code (46 atoms): 154 s on one H200.", "MP2 on capped clusters or the adsorbate, in triple- and quadruple-zeta bases, in the DFT code (9 atoms): 4 s on 16 vCPUs (AMD EPYC).", "the RPA on PBEsol's orbitals, for capped clusters or the adsorbate, in triple- and quadruple-zeta bases, in the DFT code (37 atoms): 134 s on one H200.", "the RPA on PBEsol's orbitals, for capped clusters or the adsorbate, in triple- and quadruple-zeta bases, in the DFT code (9 atoms): 6 s on 16 vCPUs (AMD EPYC).", "CCSD(T) on capped clusters or the free adsorbate, in a triple-zeta basis, in the DFT code (46 atoms): 44 s on one H100.", "CCSD(T) on capped clusters or the free adsorbate, in a triple-zeta basis, in the DFT code (9 atoms): 5 s on 16 vCPUs (AMD EPYC).", "the RPA on PBEsol's orbitals, in the DFT code (104 atoms): 72 s on one H200.", "the RPA on PBEsol's orbitals, in the DFT code (95 atoms): 72 s on one H100.", "the RPA on PBEsol's orbitals, for the free adsorbate, in the DFT code (9 atoms): 20 s on one H200."]}